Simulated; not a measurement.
{"formula": "BaN2", "space_group": "C2/c", "property": "magnetic ground state among collinear orders", "method": {"name": "r²SCAN", "program": "our DFT code", "known_error": "On metals with no moment on V to Ni or in an f shell in our tests, it told rightly whether a magnet has a net moment or is an antiferromagnet in 4 of 7, gave moments to 7 of 18 that have no magnetic order, and made weak magnets' moments several times too large."}, "notes": ["The moments are spins alone, and a site's is that within a sphere whose radius is about 0.4 of its atom's shortest bond.", "r²SCAN makes azides too stable beside N₂. So an azide can seem stable though the real one would release energy by giving off N₂."], "caution": "Some of these results are doubtful; see the notes after them.", "values": {"magnetic_order": "antiferromagnetic", "kind_of_order_is_decided_in_this_method": true, "net_moment_μB_per_formula_unit": 0.0, "list_of_orders": [{"order": "the ground state's order (spins opposed in half of the N–N pairs at 3.39 Å and all at 3.59 Å)", "energy_meV_per_magnetic_atom": -23}, {"order": "weak moments", "energy_meV_per_magnetic_atom": -8.8}, {"order": "parallel spins (no moment on N)", "energy_meV_per_magnetic_atom": 0}]}, "structure": {"cell": {"a": 7.162, "b": 4.405, "c": 7.321, "beta": 105.28}, "sites": [["Ba", "4e", 0, 0.1987, 0.25], ["N", "8f", 0.2034, 0.3553, 0.9547]], "relaxed_in": "r²SCAN", "starting_structure": "a measured one from the Crystallography Open Database"}, "ground_state": {"method": "r²SCAN", "program": "our DFT code", "energy_above_hull_meV_per_atom": 0}, "notes_on_the_results": {"notes": ["By their coarse meshes of k-points, the list's energies can be several meV off.", "An estimate puts this formula's other structure higher. It rests on a stored DFT result in VASP's r²SCAN, shifted by a fit to the scale of our DFT code's r²SCAN. Only the shift depends on a structure that a learned potential relaxed.", "Spins are parallel out to 1.23 Å, and opposed in half of the N–N pairs at 3.40 Å and in all at 3.57 Å. Only some starts reach its moments, and DFT often gives such a metal moments that the real one lacks, so this one's may not be real.", "This is the lowest state found from seven collinear starts. The list's distances and energies, per N, are from rougher runs with fewer k-points, on the structure relaxed from parallel spins. With the two compared states relaxed and with the full k-points, this state lies 27 meV per N below the state without moments.", "In its magnetic order, a distortion strains the crystal by up to 0.3%, which is averaged out in the structure that is given."]}}